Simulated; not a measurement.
{"material": "amorphous SiO₂/largely crystalline HfO₂ with an oxide layer of 50% Sr and 50% V", "family": "dipole layers between amorphous silica and largely crystalline hafnia", "design": {"dopant": "V", "codopant": "Sr", "share": 50}, "added_cations_1e14_per_cm2": {"Sr": 3.63, "V": 3.63}, "method": "Learned potentials made this structure. NEP89 quenched the two films, and PET-MAD relaxed them, and then, with every mass set to 25 u, melted the middle of the stack at 5000 K, held it at 3200 K for 4.5 ps, cooled it to 1400 K in 9 ps and then to 100 K, and relaxed it. r²SCAN at 500 eV (PAW, Γ point, dipole correction) then relaxed it for up to 12 steps, towards 0.12 eV/Å. Atoms tagged 0 stayed where the potentials put them, and those tagged 2 moved as one body. The undoped stacks' and crystalline oxides' values were calculated beforehand in the DFT code, with the same PAW files. A threshold shift is the vacuum step of a blank, which is the same stack with a layer of HfO₂, less this stack's.", "check_against_measurements": "This method missed its check: for six elements, differences between mean shifts were 0.32 V off, where 0.25 was allowed and predicting no change gives 0.44. That supports a large change's direction, and not its size. The other quantities are unchecked. Measured with Sr alone, in other stacks: the most negative of five caps of unknown dose (Kirsch et al., Applied Physics Letters, 2008), whose shifts were 0.25 to 0.6 V in size (Sivasubramani et al., VLSI Symposium 2007). No measured shift was compared for V.", "limits": "There is no silicon channel, gate metal or fixed charge, and the layer was put at the interface by hand. The potentials have no explicit long-range electrostatics. PET-MAD's energies favour large dipoles more than r²SCAN's do, so it probably exaggerates differences between layers. The slab's free faces can set its gap. The melt's height is fixed by an assumed volume for each oxide, which the added thickness mostly repeats.", "note": "This is one small glass. Its step scatters from glass to glass by 0.6 to 1.2 V, depending on the layer, so only the mean of many is a prediction. A state's shares are as the DFT code divides it among the atoms, and another division would give other shares.", "zero_of_the_shifts": "The blank only adds HfO₂ to HfO₂, which should shift nothing, yet its vacuum step lies 0.26 ± 0.05 V from that of the stack with no layer, for an unknown cause. So the zero of these shifts is unsure by about that much, and those from the blank were mostly more negative than the measured ones.", "threshold_shift_of_all_cells_V": {"mean": -0.648, "standard_error": 0.08, "cells": 126, "mean_from_the_stack_with_no_layer": -0.387}, "r2SCAN": {"vacuum_step_hafnia_less_silica_eV": -0.918, "slab_gap_eV": 1.669, "highest_filled_state_shares": {"Si": 0.04, "O": 0.94, "Hf": 0.0, "Sr": 0.02, "V": 0.0}, "lowest_empty_state_shares": {"Si": 0.02, "O": 0.22, "Hf": 0.0, "Sr": 0.0, "V": 0.76}, "threshold_shift_V": -0.626, "largest_force_left_eV_per_angstrom": 0.094, "dopants": {"Sr": {"effective_coordination_number": 5.0, "oxygen_bond_angstrom": 2.49, "share_of_its_oxygens_on_Si": 0.42, "share_of_its_oxygens_on_Hf": 0.26}, "V": {"effective_coordination_number": 3.8, "oxygen_bond_angstrom": 1.719, "share_of_its_oxygens_on_Si": 0.35, "share_of_its_oxygens_on_Hf": 0.29}}, "Si_O_Si_bridges": 43, "oxygens_on_one_Si": 10, "O_O_bonds": 0}, "structure_from_the_learned_potentials": {"cell_angstrom": [10.5, 10.5, 29.0], "elements": "Si O Si Si Si O O O O Si O O Si O O O O O Si O O Si O O Si Si O Si O Si O O O O Si O O Si O Si O O O Si Si O Si Si Si O Si O O O Si O O O O O O O O Si O O O O O Si O O Hf O Hf O O O O O O Hf O O O Hf Hf O Hf O O Hf Hf Hf O O Hf O Hf O O Hf Hf Hf O Hf O O O Hf O O Hf Hf Hf O O O O O O Hf O O Hf O O O O O O O O O O Hf O O Hf Hf O O O O O Sr O O V O O O O O V O O O Sr Sr V O O V Sr O", "tags": "0000100111000100000111001101100111011011100001101100001110011011110010002212121222122121222221112111211221222211221221211221112222211111121111111111111111111111111111", "positions_angstrom": [[8.664, 9.329, 6.012], [10.185, 8.838, 5.951], [7.684, 6.596, 5.865], [7.259, 2.282, 8.291], [8.76, 9.416, 12.995], [2.057, 10.131, 5.933], [5.978, 1.662, 7.497], [2.808, 5.379, 11.054], [4.617, 7.378, 11.65], [2.825, 2.402, 8.846], [9.453, 3.037, 5.018], [3.985, 9.291, 7.408], [4.941, 5.082, 6.038], [9.717, 10.197, 9.249], [10.035, 4.465, 7.267], [1.264, 8.725, 7.997], [8.048, 9.364, 7.532], [1.68, 3.224, 8.064], [7.469, 8.053, 8.331], [2.298, 8.377, 11.858], [3.633, 7.202, 9.237], [3.077, 0.067, 16.266], [6.226, 5.941, 5.522], [8.746, 0.332, 5.401], [5.311, 4.347, 8.917], [4.012, 6.309, 10.537], [8.416, 2.32, 7.175], [9.024, 0.662, 10.373], [4.209, 3.198, 9.05], [5.539, 1.998, 5.951], [4.389, 0.881, 5.681], [0.605, 6.344, 12.09], [0.283, 8.026, 10.25], [7.836, 1.478, 9.601], [3.386, 0.126, 6.722], [2.349, 2.189, 10.375], [0.564, 4.929, 9.75], [2.026, 5.938, 5.885], [8.506, 10.442, 11.735], [3.818, 8.856, 11.513], [6.804, 3.74, 8.848], [6.88, 1.986, 5.028], [7.811, 8.13, 5.264], [4.512, 8.522, 8.709], [0.859, 4.606, 8.181], [10.296, 1.587, 10.868], [1.346, 1.118, 11.039], [1.22, 8.806, 6.375], [1.208, 5.084, 11.241], [5.29, 5.33, 10.23], [9.922, 4.499, 5.638], [8.8, 5.603, 5.243], [1.813, 5.718, 7.486], [5.887, 7.891, 8.19], [0.734, 7.929, 11.792], [0.89, 3.855, 12.244], [7.59, 8.338, 13.071], [4.932, 5.23, 7.642], [3.539, 5.602, 5.42], [1.59, 10.281, 10.135], [1.828, 0.752, 12.554], [0.9, 5.006, 5.122], [4.352, 9.437, 10.074], [0.562, 9.311, 9.328], [7.862, 7.973, 9.848], [8.797, 10.13, 14.524], [4.967, 3.49, 5.727], [1.839, 7.519, 5.632], [3.454, 0.75, 17.698], [8.409, 1.913, 5.604], [7.998, 6.759, 7.479], [3.024, 1.074, 7.966], [6.209, 5.288, 22.456], [7.32, 3.538, 22.166], [4.69, 0.092, 19.856], [10.042, 0.036, 21.968], [8.652, 5.248, 20.052], [7.651, 1.789, 23.98], [8.48, 4.902, 12.975], [4.842, 1.786, 23.932], [10.041, 3.531, 21.964], [3.544, 0.036, 23.555], [5.922, 8.806, 20.336], [2.072, 0.035, 22.163], [7.322, 0.041, 22.166], [1.846, 8.597, 18.437], [0.957, 1.786, 22.445], [5.923, 5.305, 20.273], [0.959, 8.786, 22.448], [2.4, 8.787, 23.977], [2.4, 1.788, 23.971], [8.796, 3.536, 23.553], [0.959, 5.284, 22.446], [9.789, 3.562, 19.731], [8.335, 3.647, 18.12], [8.354, 6.994, 18.27], [6.21, 8.79, 22.454], [5.848, 7.148, 18.422], [9.783, 6.97, 19.798], [0.689, 5.247, 20.23], [4.793, 0.039, 21.972], [4.492, 7.113, 19.867], [2.084, 5.258, 18.519], [8.796, 0.038, 23.555], [7.653, 5.287, 23.982], [1.974, 1.859, 18.772], [10.094, 1.787, 23.924], [4.843, 5.287, 23.93], [2.071, 7.036, 22.164], [6.206, 1.789, 22.455], [10.346, 4.205, 14.826], [3.416, 1.69, 20.181], [3.545, 7.035, 23.556], [3.542, 3.536, 23.555], [9.94, 10.468, 19.836], [10.039, 7.035, 21.964], [4.843, 8.786, 23.927], [6.955, 9.112, 16.353], [2.4, 5.286, 23.976], [0.651, 1.816, 20.352], [8.656, 8.86, 19.978], [8.799, 7.036, 23.556], [7.653, 8.792, 23.981], [0.686, 3.468, 18.276], [4.532, 3.55, 19.902], [3.144, 3.478, 18.436], [4.792, 7.036, 21.971], [10.094, 5.284, 23.921], [4.792, 3.536, 21.972], [2.072, 3.538, 22.159], [10.095, 8.781, 23.924], [8.719, 1.636, 19.679], [3.416, 9.034, 19.733], [3.128, 7.021, 18.367], [4.652, 6.306, 14.626], [7.179, 8.682, 18.578], [0.928, 0.069, 18.473], [7.321, 7.04, 22.171], [7.106, 1.952, 18.509], [7.116, 5.338, 18.559], [3.953, 2.057, 13.341], [0.678, 8.711, 20.274], [5.975, 1.849, 20.317], [3.41, 5.307, 20.096], [3.08, 5.161, 16.551], [7.53, 3.602, 15.281], [0.628, 6.953, 18.269], [10.265, 8.77, 12.767], [9.781, 3.849, 13.277], [4.241, 9.869, 12.679], [7.468, 1.381, 16.441], [5.839, 3.509, 18.371], [9.03, 2.413, 13.494], [6.38, 5.385, 16.581], [3.263, 0.679, 13.668], [4.242, 10.336, 15.14], [6.197, 0.064, 18.481], [2.257, 1.122, 15.244], [5.568, 8.45, 14.395], [7.397, 6.508, 11.516], [4.737, 5.206, 15.875], [8.932, 10.014, 17.651], [4.909, 3.729, 15.134], [8.135, 10.303, 16.167], [2.225, 3.623, 14.786], [2.334, 9.18, 16.581]]}, "structure_after_r2SCAN": {"cell_angstrom": [10.5, 10.5, 29.0], "elements": "Si O Si Si Si O O O O Si O O Si O O O O O Si O O Si O O Si Si O Si O Si O O O O Si O O Si O Si O O O Si Si O Si Si Si O Si O O O Si O O O O O O O O Si O O O O O Si O O Hf O Hf O O O O O O Hf O O O Hf Hf O Hf O O Hf Hf Hf O O Hf O Hf O O Hf Hf Hf O Hf O O O Hf O O Hf Hf Hf O O O O O O Hf O O Hf O O O O O O O O O O Hf O O Hf Hf O O O O O Sr O O V O O O O O V O O O Sr Sr V O O V Sr O", "tags": "0000100111000100000111001101100111011011100001101100001110011011110010002212121222122121222221112111211221222211221221211221112222211111121111111111111111111111111111", "positions_angstrom": [[8.664, 9.329, 6.012], [10.185, 8.838, 5.951], [7.684, 6.596, 5.865], [7.259, 2.282, 8.291], [8.849, 9.462, 12.938], [2.057, 10.131, 5.933], [5.978, 1.662, 7.497], [2.846, 5.388, 11.028], [4.659, 7.418, 11.588], [2.841, 2.41, 8.832], [9.453, 3.037, 5.018], [3.985, 9.291, 7.408], [4.941, 5.082, 6.038], [9.744, 10.228, 9.193], [10.035, 4.465, 7.267], [1.264, 8.725, 7.997], [8.048, 9.364, 7.532], [1.68, 3.224, 8.064], [7.469, 8.053, 8.331], [2.339, 8.379, 11.832], [3.628, 7.207, 9.217], [3.329, 0.356, 16.088], [6.226, 5.941, 5.522], [8.746, 0.332, 5.401], [5.327, 4.352, 8.912], [4.042, 6.329, 10.513], [8.416, 2.32, 7.175], [9.056, 0.685, 10.32], [4.227, 3.201, 9.032], [5.539, 1.998, 5.951], [4.389, 0.881, 5.681], [0.657, 6.354, 12.074], [0.295, 8.039, 10.241], [7.836, 1.484, 9.593], [3.386, 0.126, 6.722], [2.377, 2.197, 10.358], [0.567, 4.956, 9.738], [2.026, 5.938, 5.885], [8.56, 10.451, 11.67], [3.842, 8.881, 11.484], [6.817, 3.746, 8.831], [6.88, 1.986, 5.028], [7.811, 8.13, 5.264], [4.512, 8.522, 8.709], [0.859, 4.606, 8.181], [10.316, 1.624, 10.815], [1.356, 1.143, 11.014], [1.22, 8.806, 6.375], [1.248, 5.107, 11.206], [5.313, 5.344, 10.215], [9.922, 4.499, 5.638], [8.8, 5.603, 5.243], [1.813, 5.718, 7.486], [5.887, 7.891, 8.19], [0.78, 7.938, 11.77], [0.944, 3.86, 12.183], [7.666, 8.412, 13.081], [4.932, 5.23, 7.642], [3.539, 5.602, 5.42], [1.594, 10.288, 10.139], [1.846, 0.796, 12.533], [0.9, 5.006, 5.122], [4.363, 9.465, 10.043], [0.572, 9.323, 9.32], [7.872, 7.994, 9.844], [8.98, 10.3, 14.376], [4.967, 3.49, 5.727], [1.839, 7.519, 5.632], [3.685, 1.004, 17.536], [8.409, 1.913, 5.604], [7.998, 6.759, 7.479], [3.024, 1.074, 7.966], [6.31, 5.57, 22.142], [7.422, 3.82, 21.852], [4.777, 0.383, 19.54], [10.143, 0.318, 21.654], [8.758, 5.528, 19.739], [7.752, 2.071, 23.666], [8.488, 4.932, 12.899], [4.944, 2.068, 23.618], [10.142, 3.813, 21.65], [3.646, 0.318, 23.241], [6.017, 9.076, 20.03], [2.174, 0.317, 21.849], [7.424, 0.322, 21.852], [1.983, 8.861, 18.145], [1.058, 2.067, 22.131], [6.032, 5.58, 19.951], [1.06, 9.068, 22.134], [2.502, 9.069, 23.663], [2.501, 2.07, 23.657], [8.898, 3.818, 23.239], [1.06, 5.566, 22.132], [9.891, 3.841, 19.424], [8.443, 3.92, 17.82], [8.462, 7.278, 17.978], [6.311, 9.072, 22.14], [5.956, 7.424, 18.108], [9.896, 7.254, 19.49], [0.794, 5.534, 19.919], [4.894, 0.32, 21.658], [4.602, 7.382, 19.561], [2.181, 5.529, 18.237], [8.897, 0.32, 23.241], [7.754, 5.569, 23.668], [2.091, 2.148, 18.496], [10.196, 2.069, 23.61], [4.944, 5.569, 23.616], [2.172, 7.318, 21.85], [6.308, 2.071, 22.141], [10.459, 4.378, 14.699], [3.516, 1.995, 19.913], [3.646, 7.317, 23.242], [3.644, 3.818, 23.241], [10.071, 10.743, 19.518], [10.141, 7.317, 21.65], [4.944, 9.067, 23.613], [7.134, 9.366, 16.172], [2.501, 5.568, 23.662], [0.76, 2.099, 20.036], [8.777, 9.137, 19.712], [8.9, 7.318, 23.242], [7.754, 9.074, 23.667], [0.797, 3.747, 17.982], [4.644, 3.831, 19.587], [3.263, 3.756, 18.111], [4.893, 7.318, 21.657], [10.196, 5.566, 23.607], [4.893, 3.818, 21.658], [2.173, 3.82, 21.845], [10.196, 9.063, 23.61], [8.839, 1.919, 19.403], [3.533, 9.292, 19.445], [3.245, 7.277, 18.062], [4.725, 6.52, 14.286], [7.286, 8.952, 18.338], [1.1, 0.349, 18.162], [7.422, 7.321, 21.857], [7.224, 2.224, 18.246], [7.229, 5.617, 18.254], [4.016, 2.203, 12.987], [0.795, 8.994, 19.952], [6.076, 2.135, 20.006], [3.515, 5.574, 19.796], [3.154, 5.441, 16.227], [7.48, 3.776, 15.033], [0.74, 7.241, 17.956], [10.336, 8.792, 12.744], [9.842, 3.926, 13.216], [4.265, 9.923, 12.624], [7.603, 1.619, 16.193], [5.953, 3.772, 18.046], [9.137, 2.48, 13.505], [6.428, 5.66, 16.262], [3.375, 0.857, 13.501], [4.513, 10.72, 14.976], [6.334, 0.338, 18.213], [2.448, 1.382, 15.098], [5.656, 8.662, 14.378], [7.365, 6.574, 11.551], [4.796, 5.454, 15.562], [9.132, 10.318, 17.444], [4.946, 3.953, 14.834], [8.31, 10.562, 15.975], [2.34, 3.824, 14.536], [2.629, 9.435, 16.321]]}, "run_times": ["melt and quench of 2 cells with the learned potential PET-MAD, 64 runs (166 atoms): 2,007 to 5,670 s each on 4 vCPUs (AMD EPYC, Intel Xeon).", "r²SCAN relaxation, 128 runs (166 atoms): 115 to 1,144 s each on 16 vCPUs (AMD EPYC, Intel Xeon).", "HSE06 single point, 4 runs (166 atoms): 723 to 1,045 s each on 16 vCPUs (AMD EPYC, Intel Xeon)."]}